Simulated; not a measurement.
{"material": "amorphous SiO₂/largely crystalline HfO₂ with an oxide layer of 75% La and 25% P", "family": "dipole layers between amorphous silica and largely crystalline hafnia", "design": {"dopant": "La", "codopant": "P", "share": 25}, "added_cations_1e14_per_cm2": {"La": 5.44, "P": 1.81}, "method": "Learned potentials made this structure. NEP89 quenched the two films, and PET-MAD relaxed them, and then, with every mass set to 25 u, melted the middle of the stack at 5000 K, held it at 3200 K for 4.5 ps, cooled it to 1400 K in 9 ps and then to 100 K, and relaxed it. r²SCAN at 500 eV (PAW, Γ point, dipole correction) then relaxed it for up to 12 steps, towards 0.12 eV/Å. Atoms tagged 0 stayed where the potentials put them, and those tagged 2 moved as one body. The undoped stacks' and crystalline oxides' values were calculated beforehand in the DFT code, with the same PAW files. A threshold shift is the vacuum step of a blank, which is the same stack with a layer of HfO₂, less this stack's. In trials with P alone, no chain of bonds joined the silica to the hafnia in 3 of 16 cells. The shift of such a cell is that of two separate faces with the oxide between them, and not of a bonded gate stack.", "check_against_measurements": "This method missed its check: for six elements, differences between mean shifts were 0.32 V off, where 0.25 was allowed and predicting no change gives 0.44. That supports a large change's direction, and not its size. The other quantities are unchecked. No measured shift was compared for P.", "limits": "There is no silicon channel, gate metal or fixed charge, and the layer was put at the interface by hand. The potentials have no explicit long-range electrostatics. PET-MAD's energies favour large dipoles more than r²SCAN's do, so it probably exaggerates differences between layers. The slab's free faces can set its gap. The melt's height is fixed by an assumed volume for each oxide, which the added thickness mostly repeats.", "note": "This is one small glass. Its step scatters from glass to glass by 0.6 to 1.2 V, depending on the layer, so only the mean of many is a prediction. A state's shares are as the DFT code divides it among the atoms, and another division would give other shares.", "zero_of_the_shifts": "The blank only adds HfO₂ to HfO₂, which should shift nothing, yet its vacuum step lies 0.26 ± 0.05 V from that of the stack with no layer, for an unknown cause. So the zero of these shifts is unsure by about that much, and those from the blank were mostly more negative than the measured ones.", "threshold_shift_of_all_cells_V": {"mean": -0.515, "standard_error": 0.074, "cells": 128, "mean_from_the_stack_with_no_layer": -0.25}, "r2SCAN": {"vacuum_step_hafnia_less_silica_eV": -0.901, "slab_gap_eV": 4.111, "highest_filled_state_shares": {"O": 0.94, "Si": 0.0, "Hf": 0.04, "P": 0.0, "La": 0.01}, "lowest_empty_state_shares": {"O": 0.48, "Si": 0.0, "Hf": 0.48, "P": 0.0, "La": 0.03}, "threshold_shift_V": -0.189, "largest_force_left_eV_per_angstrom": 0.106, "dopants": {"La": {"effective_coordination_number": 5.11, "oxygen_bond_angstrom": 2.407, "share_of_its_oxygens_on_Si": 0.25, "share_of_its_oxygens_on_Hf": 0.79}, "P": {"effective_coordination_number": 3.93, "oxygen_bond_angstrom": 1.538, "share_of_its_oxygens_on_Si": 0.25, "share_of_its_oxygens_on_Hf": 0.5}}, "Si_O_Si_bridges": 43, "oxygens_on_one_Si": 10, "O_O_bonds": 0}, "structure_from_the_learned_potentials": {"cell_angstrom": [10.5, 10.5, 30.0], "elements": "O O O Si O O Si Si O O O O O O Si O O Si Si O O O Si O O Si Si Si Si O O O Si Si O O O O O O O O O Si O Si O O O O O O Si Si Si O Si O Si O Si O O Si O Si Si O O O O O O O Hf Hf O O O Hf O O O Hf O Hf Hf O O O O Hf O Hf O O Hf O Hf O Hf O O Hf O Hf O O O O O O Hf O O O O Hf Hf Hf O O O O O Hf O Hf O O O Hf Hf Hf O O Hf O Hf O O O O O P La O O O La O O O La O La La O O P O O O O O La", "tags": "0101010001001100011110011111000000101000011100110011001110000000111100112121111221111222211111112111122221221222211122112221111212112112212211211111111111111111111111", "positions_angstrom": [[1.491, 1.993, 8.911], [2.44, 4.164, 10.486], [9.067, 2.102, 5.405], [1.798, 9.168, 11.429], [9.126, 8.83, 7.563], [4.291, 3.667, 12.327], [10.117, 4.784, 8.287], [3.852, 3.66, 6.574], [1.049, 8.034, 7.63], [5.424, 8.358, 10.07], [8.272, 7.332, 5.562], [5.706, 0.946, 8.132], [7.616, 2.274, 9.658], [0.132, 10.171, 9.054], [5.2, 6.271, 7.189], [8.322, 10.027, 5.368], [3.523, 3.583, 8.134], [0.666, 0.954, 9.867], [3.044, 4.692, 11.927], [3.812, 6.113, 12.073], [6.629, 7.896, 14.217], [2.605, 4.09, 5.662], [10.39, 8.672, 8.565], [2.006, 4.673, 13.162], [8.402, 3.795, 11.654], [8.917, 3.012, 10.343], [6.698, 8.951, 10.853], [8.996, 4.789, 12.799], [1.323, 4.971, 6.036], [8.034, 4.657, 5.759], [4.728, 7.453, 6.183], [4.507, 6.543, 8.636], [7.152, 0.854, 8.883], [3.943, 8.838, 6.479], [2.739, 8.269, 10.384], [4.949, 4.838, 6.484], [9.818, 4.324, 9.79], [9.481, 3.463, 7.583], [6.614, 1.457, 5.686], [8.233, 0.871, 7.664], [0.058, 4.29, 5.297], [7.238, 10.189, 9.974], [5.787, 1.597, 12.261], [4.015, 7.977, 9.338], [1.112, 4.947, 7.664], [1.286, 8.006, 6.017], [1.601, 0.204, 10.957], [3.763, 1.979, 10.438], [4.82, 10.1, 6.052], [6.773, 6.34, 7.45], [9.987, 1.797, 10.578], [10.041, 7.547, 9.683], [9.26, 3.594, 5.966], [5.319, 1.043, 6.542], [2.809, 2.927, 9.452], [2.333, 8.691, 15.562], [4.231, 2.052, 12.026], [9.29, 6.03, 7.647], [9.034, 8.709, 5.938], [0.013, 8.662, 5.289], [8.076, 6.075, 6.566], [2.578, 8.879, 5.628], [1.52, 6.485, 5.539], [8.101, 0.973, 6.041], [3.896, 0.762, 16.135], [6.654, 1.63, 13.64], [9.577, 7.546, 11.236], [0.335, 8.44, 11.82], [3.565, 8.89, 8.058], [4.25, 2.17, 6.146], [2.423, 9.244, 12.89], [8.022, 8.082, 11.24], [6.892, 5.405, 24.005], [9.296, 2.97, 19.849], [4.18, 5.642, 24.105], [4.509, 10.332, 20.216], [4.091, 6.196, 15.211], [6.061, 2.635, 14.795], [9.976, 4.058, 13.864], [4.296, 1.74, 24.144], [8.204, 0.291, 24.147], [8.479, 0.802, 18.684], [5.763, 1.984, 18.222], [1.23, 8.42, 19.869], [1.857, 9.392, 18.107], [6.961, 7.333, 23.318], [1.398, 3.598, 22.536], [5.258, 7.355, 24.538], [10.478, 3.523, 24.124], [6.615, 7.273, 20.52], [3.431, 1.16, 19.285], [2.799, 10.484, 14.579], [0.472, 1.261, 18.402], [0.836, 8.088, 16.766], [8.417, 1.26, 21.704], [9.696, 9.191, 19.755], [9.554, 9.113, 23.94], [4.385, 8.572, 19.374], [4.643, 6.931, 20.517], [0.042, 7.075, 20.921], [7.358, 2.368, 19.494], [8.02, 8.091, 24.711], [8.307, 6.216, 22.174], [9.17, 5.142, 23.698], [5.687, 1.989, 22.711], [5.922, 0.954, 16.563], [2.71, 2.149, 23.062], [4.89, 5.43, 22.29], [6.277, 0.538, 20.592], [2.326, 5.055, 23.542], [2.975, 0.032, 24.304], [8.479, 9.046, 22.229], [6.382, 3.911, 22.556], [4.319, 5.856, 18.988], [3.57, 9.986, 21.949], [2.624, 7.354, 21.139], [10.253, 6.802, 24.184], [4.169, 8.969, 23.774], [9.62, 0.775, 16.925], [2.31, 1.026, 17.559], [4.627, 3.69, 24.619], [5.488, 0.05, 24.264], [8.015, 3.33, 23.603], [8.198, 1.968, 13.57], [6.23, 3.586, 20.664], [8.591, 7.638, 20.535], [2.066, 3.942, 20.64], [9.381, 1.834, 23.481], [4.524, 9.158, 14.337], [0.202, 0.385, 24.092], [7.868, 1.543, 16.256], [8.433, 3.276, 15.168], [6.824, 0.15, 22.638], [9.955, 0.861, 20.144], [0.944, 6.344, 15.628], [2.873, 7.383, 24.0], [1.683, 0.253, 22.571], [2.497, 3.06, 17.424], [1.29, 6.86, 22.793], [5.795, 8.804, 22.371], [0.361, 1.835, 21.951], [0.021, 5.023, 22.129], [0.832, 8.829, 22.907], [5.973, 9.633, 17.119], [5.95, 9.169, 13.827], [4.82, 7.73, 17.006], [9.847, 9.35, 16.496], [6.526, 0.062, 14.347], [10.088, 2.66, 16.081], [2.318, 7.041, 13.884], [8.638, 6.167, 18.852], [7.738, 4.954, 13.826], [7.151, 4.15, 18.369], [0.184, 4.876, 19.601], [6.672, 6.37, 17.253], [5.54, 5.478, 13.767], [1.336, 3.997, 15.389], [0.97, 6.96, 18.447], [8.623, 4.924, 16.59], [7.747, 5.426, 17.76], [9.565, 6.174, 12.105], [1.341, 0.771, 15.725], [6.02, 9.38, 12.277], [1.246, 10.352, 20.653], [3.302, 1.358, 13.138], [4.022, 3.572, 19.169]]}, "structure_after_r2SCAN": {"cell_angstrom": [10.5, 10.5, 30.0], "elements": "O O O Si O O Si Si O O O O O O Si O O Si Si O O O Si O O Si Si Si Si O O O Si Si O O O O O O O O O Si O Si O O O O O O Si Si Si O Si O Si O Si O O Si O Si Si O O O O O O O Hf Hf O O O Hf O O O Hf O Hf Hf O O O O Hf O Hf O O Hf O Hf O Hf O O Hf O Hf O O O O O O Hf O O O O Hf Hf Hf O O O O O Hf O Hf O O O Hf Hf Hf O O Hf O Hf O O O O O P La O O O La O O O La O La La O O P O O O O O La", "tags": "0101010001001100011110011111000000101000011100110011001110000000111100112121111221111222211111112111122221221222211122112221111212112112212211211111111111111111111111", "positions_angstrom": [[1.491, 1.993, 8.911], [2.476, 4.121, 10.461], [9.067, 2.102, 5.405], [1.814, 9.189, 11.397], [9.126, 8.83, 7.563], [4.417, 3.614, 12.199], [10.117, 4.784, 8.287], [3.852, 3.66, 6.574], [1.049, 8.034, 7.63], [5.47, 8.367, 9.977], [8.272, 7.332, 5.562], [5.706, 0.946, 8.132], [7.602, 2.283, 9.645], [0.123, 10.172, 9.056], [5.2, 6.271, 7.189], [8.322, 10.027, 5.368], [3.523, 3.583, 8.134], [0.654, 0.963, 9.864], [3.176, 4.656, 11.843], [3.961, 6.068, 11.943], [6.78, 7.875, 14.1], [2.605, 4.09, 5.662], [10.39, 8.672, 8.565], [2.185, 4.643, 13.108], [8.358, 3.855, 11.608], [8.901, 3.02, 10.335], [6.732, 8.93, 10.791], [9.082, 4.793, 12.739], [1.323, 4.971, 6.036], [8.034, 4.657, 5.759], [4.728, 7.453, 6.183], [4.507, 6.543, 8.636], [7.152, 0.854, 8.883], [3.943, 8.838, 6.479], [2.756, 8.268, 10.372], [4.949, 4.838, 6.484], [9.835, 4.317, 9.786], [9.481, 3.463, 7.583], [6.614, 1.457, 5.686], [8.233, 0.871, 7.664], [0.058, 4.29, 5.297], [7.293, 10.174, 9.941], [5.902, 1.538, 12.106], [4.027, 7.975, 9.33], [1.112, 4.947, 7.664], [1.286, 8.006, 6.017], [1.605, 0.226, 10.946], [3.81, 1.922, 10.357], [4.82, 10.1, 6.052], [6.773, 6.34, 7.45], [9.97, 1.804, 10.562], [10.071, 7.53, 9.664], [9.26, 3.594, 5.966], [5.319, 1.043, 6.542], [2.828, 2.889, 9.433], [2.492, 8.63, 15.468], [4.343, 1.996, 11.922], [9.29, 6.03, 7.647], [9.034, 8.709, 5.938], [0.013, 8.662, 5.289], [8.076, 6.075, 6.566], [2.578, 8.879, 5.628], [1.52, 6.485, 5.539], [8.101, 0.973, 6.041], [4.018, 0.718, 16.044], [6.757, 1.586, 13.494], [9.612, 7.557, 11.215], [0.351, 8.476, 11.785], [3.565, 8.89, 8.058], [4.25, 2.17, 6.146], [2.482, 9.245, 12.832], [8.047, 8.057, 11.19], [7.002, 5.382, 23.82], [9.408, 2.94, 19.647], [4.29, 5.619, 23.92], [4.622, 10.294, 20.035], [4.246, 6.127, 15.093], [6.141, 2.604, 14.62], [10.105, 3.983, 13.684], [4.406, 1.716, 23.96], [8.314, 0.267, 23.962], [8.58, 0.745, 18.525], [5.874, 1.942, 18.07], [1.336, 8.393, 19.705], [1.958, 9.365, 17.952], [7.071, 7.309, 23.134], [1.507, 3.575, 22.351], [5.368, 7.332, 24.353], [10.587, 3.499, 23.94], [6.719, 7.255, 20.355], [3.543, 1.135, 19.137], [2.921, 10.441, 14.501], [0.566, 1.218, 18.241], [0.947, 8.043, 16.61], [8.519, 1.253, 21.511], [9.814, 9.154, 19.574], [9.664, 9.089, 23.755], [4.485, 8.535, 19.2], [4.751, 6.892, 20.35], [0.147, 7.046, 20.749], [7.477, 2.318, 19.337], [8.13, 8.067, 24.527], [8.417, 6.192, 21.989], [9.28, 5.118, 23.514], [5.797, 1.965, 22.527], [6.043, 0.902, 16.426], [2.82, 2.125, 22.878], [5.0, 5.406, 22.105], [6.381, 0.503, 20.415], [2.435, 5.031, 23.357], [3.084, 0.008, 24.119], [8.589, 9.022, 22.045], [6.492, 3.887, 22.372], [4.48, 5.841, 18.791], [3.686, 9.972, 21.762], [2.74, 7.318, 20.972], [10.363, 6.778, 24.0], [4.279, 8.945, 23.59], [9.728, 0.703, 16.772], [2.408, 0.972, 17.442], [4.737, 3.666, 24.434], [5.598, 0.026, 24.08], [8.125, 3.306, 23.418], [8.302, 1.917, 13.42], [6.347, 3.553, 20.484], [8.702, 7.602, 20.348], [2.199, 3.922, 20.459], [9.491, 1.81, 23.297], [4.641, 9.087, 14.281], [0.312, 0.361, 23.907], [7.98, 1.52, 16.108], [8.593, 3.204, 15.038], [6.934, 0.126, 22.454], [10.064, 0.815, 19.976], [1.075, 6.322, 15.466], [2.983, 7.359, 23.816], [1.793, 0.229, 22.386], [2.587, 3.028, 17.277], [1.399, 6.836, 22.608], [5.904, 8.78, 22.187], [0.469, 1.81, 21.766], [0.118, 4.978, 21.933], [0.941, 8.805, 22.723], [6.134, 9.595, 16.98], [6.052, 9.121, 13.737], [4.997, 7.658, 16.874], [9.95, 9.29, 16.335], [6.621, 0.03, 14.221], [10.24, 2.544, 15.882], [2.504, 7.022, 13.766], [8.724, 6.126, 18.694], [7.904, 4.974, 13.851], [7.249, 4.098, 18.17], [0.295, 4.836, 19.428], [6.879, 6.259, 16.935], [5.672, 5.313, 13.696], [1.457, 3.977, 15.292], [1.076, 6.927, 18.284], [8.911, 4.801, 16.526], [7.91, 5.346, 17.575], [9.636, 6.179, 12.058], [1.452, 0.684, 15.608], [6.02, 9.338, 12.192], [1.36, 10.323, 20.47], [3.45, 1.308, 13.058], [4.148, 3.542, 18.993]]}, "run_times": ["melt and quench of 2 cells with the learned potential PET-MAD, 64 runs (166 atoms): 2,518 to 6,995 s each on 4 vCPUs (AMD EPYC, Intel Xeon).", "r²SCAN relaxation, 128 runs (166 atoms): 120 to 967 s each on 16 vCPUs (AMD EPYC, Intel Xeon).", "HSE06 single point, 4 runs (166 atoms): 465 to 1,938 s each on 16 vCPUs (AMD EPYC, Intel Xeon)."]}